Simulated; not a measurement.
{"formula": "CdBeTe2", "space_group": "Cm", "property": "Seebeck coefficient against doping and temperature", "of": {"carriers": "holes"}, "method": {"name": "Boltzmann equation at a constant relaxation time, on HSE06's bands with spin–orbit coupling, as our own script fitted them to its levels and r²SCAN's", "program": "The DFT code and BoltzTraP2 26.3.1", "known_error": "In our only tests with gaps over 1 eV in r²SCAN, on three oxides and TiCoSb, whose gaps reach 2.2 eV, it fell short of all 14 measured coefficients, typically by a third."}, "notes": ["BoltzTraP2 interpolated the bands from 420 k-points that symmetry leaves distinct, and misses further points near the edges by about 2 meV.", "Each mass is that of one parabolic band with as many holes and the same conductivity or Seebeck coefficient.", "The values without an axis are for grains of all orientations side by side. In so low a symmetry the axes are the conductivity's principal ones, which are found anew at each doping and temperature.", "While one sign of carrier conducts, the coefficient depends on how the relaxation time changes with energy, and not on its length. The second set of values has scattering in proportion to the density of states, which in doped crystals missed measurements by more, nearly always falling short, and sometimes had the wrong sign.", "Doping only moves the Fermi level in the static crystal's bands, which is crude at 10²¹ per cm³. Phonon drag and polarons are left out, and whether the crystal can be so doped or so heated isn't calculated.", "The remaining notes are on the crystal's structure and ground state.", "The gap in r²SCAN+rVV10 is typically 20 to 30% too narrow, by our tests.", "With spin–orbit coupling a gap in r²SCAN+rVV10 is usually too narrow, so it needn't be nearer the real one than the gap without."], "structure": {"cell": {"a": 14.109, "b": 4.234, "c": 7.558, "beta": 98.94}, "sites": [["Cd", "2a", 0, 0, 0], ["Cd", "2a", 0.2404, 0, 0.7276], ["Be", "2a", 0.4896, 0, 0.4739], ["Be", "2a", 0.7484, 0, 0.2456], ["Te", "2a", 0.2011, 0, 0.0803], ["Te", "2a", 0.4409, 0, 0.7684], ["Te", "2a", 0.665, 0, 0.5077], ["Te", "2a", 0.9244, 0, 0.3226]], "relaxed_in": "r²SCAN+rVV10", "starting_structure": "a calculated one from the Alexandria database"}, "values": {"net_doping_per_cm3": [1e+18, 1e+19, 1e+20, 1e+21], "seebeck_coefficient_microvolt_per_K": {"300 K": [375, 193, 74, 33], "600 K": [494, 302, 147, 61], "900 K": [576, 380, 207, 85]}, "seebeck_coefficient_with_scattering_by_density_of_states_microvolt_per_K": {"300 K": [299, 124, 23, 9], "600 K": [404, 213, 63, 18], "900 K": [473, 278, 107, 28]}, "seebeck_coefficient_by_axis_microvolt_per_K": {"best conducting": {"300 K": [377, 193, 68, 37], "600 K": [488, 295, 136, 65], "900 K": [566, 371, 197, 89]}, "second": {"300 K": [377, 197, 82, 24], "600 K": [504, 312, 155, 46], "900 K": [581, 385, 207, 68]}, "third": {"300 K": [359, 183, 87, 34], "600 K": [507, 318, 178, 68], "900 K": [608, 414, 242, 96]}}, "conductivity_over_relaxation_time_1e18_per_ohm_m_s": {"300 K": [0.079, 0.75, 5.7, 39], "600 K": [0.064, 0.62, 5.3, 38], "900 K": [0.054, 0.53, 4.9, 36]}, "conductivity_over_relaxation_time_by_axis_1e18_per_ohm_m_s": {"best conducting": {"300 K": [0.15, 1.4, 11, 63], "600 K": [0.12, 1.2, 9.7, 62], "900 K": [0.098, 0.97, 8.6, 60]}, "second": {"300 K": [0.056, 0.53, 4.4, 31], "600 K": [0.047, 0.46, 4.2, 29], "900 K": [0.042, 0.41, 3.9, 27]}, "third": {"300 K": [0.03, 0.27, 2.0, 23], "600 K": [0.024, 0.23, 2.1, 23], "900 K": [0.022, 0.22, 2.2, 22]}}, "fermi_level_below_the_valence_band_top_eV": {"300 K": [-0.04, 0.03, 0.15, 0.43], "600 K": [-0.16, -0.03, 0.13, 0.42], "900 K": [-0.31, -0.12, 0.08, 0.4]}, "conductivity_mass_in_electron_masses": {"300 K": [0.36, 0.38, 0.49, 0.72], "600 K": [0.44, 0.45, 0.53, 0.74], "900 K": [0.52, 0.53, 0.58, 0.78]}, "seebeck_mass_in_electron_masses": {"300 K": [0.4, 0.42, 0.55, 1.1], "600 K": [0.5, 0.52, 0.64, 1.0], "900 K": [0.63, 0.64, 0.73, 1.0]}, "highest_power_factor_over_relaxation_time_1e10_W_per_m_K2_s": {"300 K": 4.8, "600 K": 16, "900 K": 29}, "doping_at_that_power_factor_per_cm3": {"300 K": 6e+20, "600 K": 6e+20, "900 K": 6e+20}, "seebeck_coefficient_at_that_power_factor_microvolt_per_K": {"300 K": 43, "600 K": 82, "900 K": 114}, "with_a_coefficient_of_at_least_100_microvolt_per_K": {"highest_power_factor_over_relaxation_time_1e10_W_per_m_K2_s": {"300 K": 3.2, "600 K": 15}, "doping_at_that_power_factor_per_cm3": {"300 K": 4e+19, "600 K": 3e+20}, "seebeck_coefficient_at_that_power_factor_microvolt_per_K": {"300 K": 114, "600 K": 100}}, "gap_of_these_bands_eV": 2.27}, "ground_state": {"method": "r²SCAN+rVV10", "program": "dft", "energy_above_hull_meV_per_atom": 38, "magnetic_order": "none"}, "notes_on_the_results": {"notes": ["The bands are r²SCAN's, corrected by a fit to HSE06's own levels at 43 k-points. Near the edges the fit misses a point that is left out of it by about 4 meV, on average.", "The bands have a gap of 2.27 eV, against a gap of 1.94 eV in r²SCAN with spin–orbit coupling.", "Within 0.3 eV of their top, the valence bands have maxima at Γ (one valley) and at Γ (one valley, 0.23 eV lower).", "The highest power factor is sought among the dopings of 10¹⁷ to 10²¹ per cm³ that give the coefficient the carriers' own sign, and leave the Fermi level within 0.5 eV of the gap. At 300 and 600 K its coefficient is under 100 μV/K in size, so the carriers' own conduction of heat would leave a poor thermoelectric.", "The remaining notes are on the crystal's structure and ground state.", "Another structure of this formula, one built by analogy in space group I-42d, lies 20 meV per atom below the crystal."]}, "run_times": {"this_property": ["r²SCAN single point, 2 runs (8 atoms): 9 s (48 k-points) and 23 s (200 k-points) on 4 vCPUs (AMD EPYC).", "r²SCAN single point with band energies, 3 runs (8 atoms, 48 k-points): from 12 s (bands at 15 k-points) to 31 s (bands at 97 k-points) on 4 vCPUs (AMD EPYC), summing to 57 s.", "r²SCAN+SOC single point with band energies, 7 runs (8 atoms, 48 k-points): from 7 s (bands at 5 k-points) to 80 s (bands at 113 k-points) on 16 vCPUs, summing to 4.4 min.", "Gaussian-process model of a hybrid's correction to the bands, 3 runs: 2 to 3 s each on 4 vCPUs (Intel Xeon), summing to 8 s.", "HSE06+SOC single point with band energies, 2 runs (8 atoms, 16 k-points, light settings): 90 s (bands at 16 k-points) and 4.8 min (bands at 20 k-points) on 16 vCPUs.", "BoltzTraP2, band interpolation and Boltzmann transport (8 atoms, 18 bands, 420 irreducible k-points): 31 s on 4 vCPUs (Intel Xeon).", "BoltzTraP2, band interpolation and search for valleys (8 atoms, 18 bands, 420 irreducible k-points): 28 s on 4 vCPUs (Intel Xeon).", "Together these used 3.0 vCPU-hours."]}}